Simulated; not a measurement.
{"formula": "MnRhIrO6", "space_group": "P-31c", "property": "magnetocrystalline anisotropy and orbital moments", "method": {"name": "r²SCAN with spin–orbit coupling, by second variation with a local stand-in for r²SCAN's exchange–correlation kernel in the spins' response", "program": "dft", "known_error": "On 20 ferromagnetic metals in our tests, given their measured structures and orders, it had the measured easy direction for 15 and the anisotropy constant within a factor of two for 10, but another order can reverse its sign."}, "notes": ["These values belong to the calculated collinear order, which may well not be the real one, and another order would have others.", "The finest k-mesh has 2,560 points, with 111 empty bands and a smearing of 0.1 eV.", "In the calculated order, spins are opposed in all of the Ir–Mn pairs at 3.63 Å and in none of the Mn–Mn pairs at 4.35 Å. The real crystal's pattern can be another.", "The remaining notes are on the crystal's structure and ground state.", "The magnetic orders were compared without spin–orbit coupling, which is strong on Rh and Ir, and can change which is lowest.", "r²SCAN+U can choose the wrong magnetic order, or give one to a crystal that really has none."], "caution": "The crystal's structure or ground state is in some doubt; see the notes after the results.", "structure": {"cell": {"a": 5.034, "c": 8.692}, "sites": [["Mn", "2b", 0, 0, 0], ["Rh", "2c", "1/3", "2/3", 0.25], ["Ir", "2d", "2/3", "1/3", 0.25], ["O", "12i", 0.0043, 0.3487, 0.6265]], "relaxed_in": "r²SCAN+U (U = 1.7 eV on Mn)", "starting_structure": "a calculated one from the Alexandria database"}, "values": {"anisotropy_constant_MJ_per_m3": null}, "ground_state": {"method": "r²SCAN+U", "program": "dft", "energy_above_hull_meV_per_atom": 153, "magnetic_order": "ferrimagnetic", "kind_of_order_is_decided_in_this_method": false}, "notes_on_the_results": {"notes": ["None of the figures below is given as a value, since it is an oxide or a halide that comes out as a metal, which is often false and then spoils the anisotropy.", "Spin–orbit coupling is added to the collinear state by second variation. In r²SCAN the spin moments within atomic spheres are Mn 3.45, Rh −0.43, Ir −0.77, O −0.20 μB. This calculation leaves out the U, so its moments and gap differ from the ground state's. The net spin moment gives μ₀M = 0.12 T. The magnetic atoms are taken to be those of Mn and Ir.", "The easy axis comes out as c. Spins at right angles to it, along [1 −1 0], cost 6.26 meV per magnetic atom more, so K = 21.03 MJ/m³, to within about 0.22 from the k-points and their smearing.", "Orbital moments within atomic spheres, in second variation, with the spins along c and then along [1 −1 0], and positive where parallel to the atom's spin: Mn 0.000 and −0.005; Rh 0.029 and 0.066; Ir 0.047 and 0.070; O 0.012 and 0.013 μB.", "The remaining notes are on the crystal's structure and ground state.", "The crystal comes out as a metal with its U, which suits insulators: a U favours moments, and an order of charges or orbitals that would open a gap can be missed."]}, "run_times": {"this_property": ["r²SCAN single point with force-theorem magnetic anisotropy, 2 runs (18 atoms, 320 k-points, spin-polarised): 39 s and 1.8 min (2,560-point k-mesh for the non-self-consistent bands) on 16 vCPUs (AMD EPYC).", "pymatgen, Ewald sums of magnetic dipoles: 1 s on 4 vCPUs (AMD EPYC).", "Together these used 39 vCPU-minutes."]}}